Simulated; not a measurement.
{"formula": "LaMg2Au2Ge2", "space_group": "R-3m", "property": "electric field gradients and quadrupole couplings", "method": {"name": "r²SCAN", "program": "dft", "known_error": "These runs use's own PAW data, which differ from the ground state's."}, "notes": ["The gradients are for atoms at rest. Vzz is the tensor's principal value of largest size. A coupling is the size of eQVzz/h, for the isotope's tabulated quadrupole moment Q (Stone, IAEA, INDC(NDS)-0833, 2021).", "Spin–orbit coupling is left out, which can move the gradients at and beside Au. In our tests it moved some heavy elements' by next to nothing, and Bi's in Bi₂Se₃ by over half."], "caution": "Some of these results are doubtful; see the notes after them.", "structure": {"cell": {"a": 4.443, "c": 24.901}, "sites": [["La", "3a", 0, 0, 0], ["Mg", "6c", 0, 0, 0.139], ["Au", "6c", 0, 0, 0.4355], ["Ge", "6c", 0, 0, 0.2587]], "relaxed_in": "r²SCAN", "starting_structure": "a calculated one from the Alexandria database"}, "values": {"sites": {"La": {"Vzz_1e21_V_per_m2": 4.42, "asymmetry": 0.0, "isotope": "139La", "quadrupole_coupling_size_MHz": 22.0, "highest_NQR_line_MHz": 4.72}, "Mg": {"Vzz_1e21_V_per_m2": 1.09, "asymmetry": 0.0, "isotope": "25Mg", "quadrupole_coupling_size_MHz": 5.25, "highest_NQR_line_MHz": 1.58}, "Au": {"Vzz_1e21_V_per_m2": 12.4, "asymmetry": 0.0, "Vzz_axis": "along c", "isotope": "197Au", "quadrupole_coupling_size_MHz": 164, "highest_NQR_line_MHz": 82.0}, "Ge": {"Vzz_1e21_V_per_m2": -0.57, "asymmetry": 0.0, "isotope": "73Ge", "quadrupole_coupling_size_MHz": 2.69, "highest_NQR_line_MHz": 0.449}}}, "ground_state": {"method": "r²SCAN", "program": "dft", "energy_above_hull_meV_per_atom": 47, "magnetic_order": "none"}, "notes_on_the_results": {"notes": ["By Löwdin's projections in the DFT code, Au's d orbitals hold 9.68 electrons, and dxy + dx²−y² − (dxz + dyz)/2 − dz² is −0.06, with z along the axis of Vzz. These counts move charge from anions to cations, so they compare only between sites with like neighbours, and to about 0.03 electron. A positive imbalance makes Vzz more positive, but uneven p orbitals, which aren't counted, often outweigh it.", "The gradient at Au is less sure than the known error says. Those of linear gold(I) were 11 to 38% too small, and those of square-planar gold(III) up to 1.9 mm/s off, most of all where the measured one is near zero.", "At La, Mg and Ge, a coarser mesh of k-points may change the gradient by up to a quarter, or by 0.04 × 10²¹ V/m² where it is small."]}, "run_times": {"this_property": ["r²SCAN single point with electric field gradients (7 atoms, 3,200 k-points): 1.9 min on 4 vCPUs (Intel Xeon).", "r²SCAN single point with electric field gradients on a coarser k-mesh as a check (7 atoms, 1,372 k-points): 47 s on 4 vCPUs (Intel Xeon).", "r²SCAN single point (7 atoms, 722 k-points): 23 s on 4 vCPUs (AMD EPYC).", "Together these used 12 vCPU-minutes."]}}